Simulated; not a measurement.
{"formula": "La5PdAu2", "space_group": "Pbam", "property": "electric field gradients and quadrupole couplings", "method": {"name": "r²SCAN", "program": "our DFT code", "known_error": "These runs use's own PAW data, which differ from the ground state's."}, "notes": ["The gradients are for atoms at rest. Vzz is the tensor's principal value of largest size. A coupling is the size of eQVzz/h, for the isotope's tabulated quadrupole moment Q (Stone, IAEA, INDC(NDS)-0833, 2021). A site's number counts its element's sites in the structure's order.", "Spin–orbit coupling is left out, which can move the gradients at and beside Au. In our tests it moved some heavy elements' by next to nothing, and Bi's in Bi₂Se₃ by over half.", "At La1, La2, La3 and Pd, a coarser mesh of k-points may change the gradient by up to a quarter, or by 0.04 × 10²¹ V/m² where it is small."], "caution": "Some of these results are doubtful; see the notes after them.", "structure": {"cell": {"a": 9.357, "b": 12.495, "c": 4.144}, "sites": [["La", "2a", 0, 0, 0], ["La", "4g", 0.1501, 0.2894, 0], ["La", "4h", 0.1859, 0.5805, 0.5], ["Pd", "2c", 0, 0.5, 0], ["Au", "4h", 0.0714, 0.821, 0.5]], "relaxed_in": "r²SCAN", "starting_structure": "a calculated one from the Alexandria database"}, "values": {"sites": {"La1": {"Vzz_1e21_V_per_m2": 15.4, "asymmetry": 0.1, "isotope": "139La", "quadrupole_coupling_size_MHz": 76.5, "highest_NQR_line_MHz": 16.4}, "La2": {"Vzz_1e21_V_per_m2": 9.74, "asymmetry": 0.64, "isotope": "139La", "quadrupole_coupling_size_MHz": 48.5, "highest_NQR_line_MHz": 9.94}, "La3": {"Vzz_1e21_V_per_m2": -2.5, "asymmetry": 0.82, "isotope": "139La", "quadrupole_coupling_size_MHz": 12.5, "highest_NQR_line_MHz": 2.48}, "Pd": {"Vzz_1e21_V_per_m2": -7.86, "asymmetry": 0.23, "isotope": "105Pd", "quadrupole_coupling_size_MHz": 126, "highest_NQR_line_MHz": 37.3}, "Au": {"Vzz_1e21_V_per_m2": -29.1, "asymmetry": 0.55, "Vzz_axis": "along a", "isotope": "197Au", "quadrupole_coupling_size_MHz": 385, "highest_NQR_line_MHz": 202}}}, "ground_state": {"method": "r²SCAN", "program": "our DFT code", "energy_above_hull_meV_per_atom": 52, "magnetic_order": "none"}, "notes_on_the_results": {"notes": ["By Löwdin's projections in our DFT code, Au's d orbitals hold 9.56 electrons, and dxy + dx²−y² − (dxz + dyz)/2 − dz² is 0.00, with z along the axis of Vzz. These counts move charge from anions to cations, so they compare only between sites with like neighbours, and to about 0.03 electron. A positive imbalance makes Vzz more positive, but uneven p orbitals, which aren't counted, often outweigh it.", "The gradient at Pd is what is left of large parts that cancel. In our repeats of gradients over 0.3 × 10²¹ V/m² that passed our other checks, our DFT code's and VASP's sizes differed by over a quarter at 3 of 36 sites of Pd.", "The gradient at Au is less sure than the known error says. Those of linear gold(I) were 11 to 38% too small, and those of square-planar gold(III) up to 1.9 mm/s off, most of all where the measured one is near zero.", "Where the asymmetry is near 1, Vzz's sign and axis say little."]}, "run_times": {"this_property": ["Our DFT code, r²SCAN single point with electric field gradients (16 atoms, 400 k-points): 5.9 min on 4 vCPUs (Intel Xeon).", "Our DFT code, r²SCAN single point with electric field gradients on a coarser k-mesh as a check (16 atoms, 192 k-points): 4.8 min on 4 vCPUs (Intel Xeon).", "Our DFT code, r²SCAN single point (16 atoms, 192 k-points): 38 s on 16 vCPUs (Intel Xeon).", "Together these used 53 vCPU-minutes."]}}